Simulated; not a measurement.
{"formula": "Mg6PdO8", "space_group": "Fm-3m", "property": "spin–orbit splittings at the band edges", "method": {"name": "r²SCAN with spin–orbit coupling", "program": "dft", "known_error": "In our tests on 11 semiconductors with no atom heavier than tellurium, r²SCAN's split-off energies were typically 5% under the measured ones (in Carrier and Wei, arXiv:cond-mat/0403409), while its gaps are usually too narrow, and its spin splittings have had only one test against measurement (Sakano et al., arXiv:1205.3005)."}, "notes": ["The bands, and so the gap, were made self-consistent with spin–orbit coupling, with no atom moved.", "The crystal has an inversion, which with time reversal keeps every level twofold, so no band's spins are split.", "The remaining notes are on the crystal's structure and ground state.", "In our tests on compounds of Rh, Ir, Pd, Pt or Au with oxygen or a halogen, the gap in r²SCAN was typically 30 to 50% narrower than HSE06's, which may itself be too wide."], "structure": {"cell": {"a": 8.429}, "sites": [["Mg", "24d", 0, 0.25, 0.25], ["Pd", "4a", 0, 0, 0], ["O", "8c", 0.25, 0.25, 0.25], ["O", "24e", 0.2377, 0, 0]], "relaxed_in": "r²SCAN", "starting_structure": "a guess, made by putting other elements into another crystal's structure, and relaxing or resizing it with learned potentials"}, "values": {"r²SCAN_gap_without_the_coupling_eV": 2.57, "r²SCAN_gap_with_the_coupling_eV": 2.51, "valence_top_at": "X", "conduction_bottom_at": "X", "valence_spin_splitting_meV": 0, "valence_spin_splitting_coefficient_α_eV_Å": 0, "conduction_spin_splitting_meV": 0, "conduction_spin_splitting_coefficient_α_eV_Å": 0}, "ground_state": {"method": "r²SCAN", "program": "dft", "energy_above_hull_meV_per_atom": 0, "magnetic_order": "none"}, "notes_on_the_results": {"notes": ["Without the coupling, neither edge is a threefold level that lies clear of the other bands, so no split-off energy is given."]}, "run_times": {"this_property": ["r²SCAN+SOC single point with band energies (15 atoms, 4×4×4 k-mesh, with a search for the band edges over many further k-points): 7 s on 16 vCPUs (AMD EPYC)."]}}